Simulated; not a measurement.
{"formula": "CoPS", "space_group": "Pmn2_1", "property": "elastic stiffness", "method": {"name": "r²SCAN, from the stresses under strains of about 1% with the atoms relaxed, at 0 K", "program": "dft", "known_error": "In our tests of r²SCAN on semiconductors and insulators without moments, the bulk modulus was typically 6% from the measured one (167 crystals), and the shear modulus 4%, mostly too high (57)."}, "notes": ["The constants are the independent ones, in Voigt's notation, with x along a and y in the plane of a and b.", "The first three moduli are a polycrystal's, as Hill's means of Reuss's and Voigt's bounds, and they give the sound speeds and the Debye temperature. The hydrostatic bulk modulus is a single crystal's, in the limit of zero pressure. The minimum conductivity is Cahill's estimate of what vibrations alone would carry in the same solid fully disordered, at high temperature, and isn't the crystal's.", "An elastically stable crystal can still have unstable vibrations."], "caution": "The crystal's structure or ground state is in some doubt; see the notes after the results.", "values": {"bulk_modulus_GPa": 158, "shear_modulus_GPa": 127, "young_modulus_GPa": 300, "poisson_ratio": 0.18, "elastically_stable": true, "elastic_constants_GPa": {"C11": 298, "C12": 116, "C13": 45.1, "C22": 298, "C23": 51.9, "C33": 404, "C44": 148, "C55": 96.2, "C66": 149}, "density_g_per_cm3": 5.02, "hydrostatic_bulk_modulus_GPa": 158, "bulk_modulus_bounds_GPa": [158, 158], "shear_modulus_bounds_GPa": [123, 131], "universal_anisotropy_index": 0.34, "bulk_over_shear_modulus": 1.25, "young_moduli_along_x_y_z_GPa": [251, 249, 392], "linear_compressibilities_along_x_y_z_per_TPa": [2.22, 2.15, 1.95], "longitudinal_sound_speed_km_per_s": 8.08, "transverse_sound_speed_km_per_s": 5.03, "mean_sound_speed_km_per_s": 5.54, "debye_temperature_K": 694, "minimum_lattice_thermal_conductivity_W_per_m_K": 1.8}, "measured": ["Measured on CoPS (pyrite-type derivative, tetragonal): density 5.08 g/cm³ (298 K, X-ray density).", "Measured on CoPS (pyrite-type derivative): density 5.08 g/cm³ (298 K, tetragonal, X-ray density)."], "structure": {"cell": {"a": 3.373, "b": 4.44, "c": 5.39}, "sites": [["Co", "2a", 0, 0.2449, 0], ["P", "2a", 0, 0.0481, 0.3783], ["S", "2a", 0, 0.4422, 0.6183]], "relaxed_in": "r²SCAN", "starting_structure": "a calculated one from the Alexandria database"}, "ground_state": {"method": "r²SCAN", "program": "dft", "energy_above_hull_meV_per_atom": 0, "magnetic_order": "none"}, "notes_on_the_results": {"notes": ["The remaining notes are on the crystal's structure and ground state.", "In r²SCAN, a gap as narrow as this crystal's is often half the real one, or less."]}, "run_times": {"this_property": ["r²SCAN relaxation in a fixed cell for the elastic constants, 6 runs (6 atoms, 630 k-points): from 12 s to 25 s (both of those: 4 steps) on 16 vCPUs (Intel Xeon), summing to 2.0 min."]}}